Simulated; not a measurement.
{"material": "amorphous Si₆₂Y₃₈ oxynitride with 5% N", "family": "silicate, aluminate and oxynitride glasses", "design": {"Al": 0, "Mg": 0, "Sr": 0, "La": 0, "Y": 38, "Sc": 0, "Ta": 0, "Ti": 0, "nitrogen": 5}, "nominal_atomic_percent": {"Si": 22.42, "Y": 13.74, "O": 60.65, "N": 3.19}, "method": "A learned potential (a NEP fitted to r²SCAN) cooled 16 melts of about 401 atoms from 3911 K at 7 K/ps in LAMMPS. Anions were kept from pairing in the melts, and any percentage of N in the name is of the anions. The densities and neighbours are the potential's, at 300 K, over the 16 that stayed amorphous. The mean coordination counts the anions around a cation, which lie within 2.1 Å of Si and 3 Å of Y, or 0.1 Å more for nitrogen. The neighbours are counted in the same way. The rest are means over small cells, which the potential quenched faster. r²SCAN in the DFT code relaxed the atoms without spin, in a cell whose volume the potential had set, and HSE06 was run on the result. A gap lies between a cell's highest filled and lowest empty levels at Γ, so tail and defect states count. The formation energy is from the elements' crystals and O₂ and N₂ molecules, with no correction. The quench is many orders of magnitude faster than any real melt's, and the glass has no hydrogen or pores, so a deposited film may be denser or lighter. This composition may crystallise, unmix or lose nitrogen when it is really melted.", "check_against_measurements": {"summary": "This method's density was compared with 56 measurements on bulk silicate, aluminate and oxynitride glasses, of which 23 were new after the potential's last refit. It was 4% low on average and 11% low at worst, in the only glass with Ta, and a change between two glasses was off by 3.7% (root mean square). Only one glass had Ti, and every one with nitrogen also had Mg, Sr, Sc, Y or La. The number density is the same quantity over the known mean mass, so it has the same errors. No deposited film was compared, and nor was any gap, formation energy or coordination number.", "properties": {"density": {"bar": "met", "least_change_taken_as_resolved": "8%"}, "number density": {"bar": "met", "least_change_taken_as_resolved": "8%"}}}, "density_g_per_cm3": {"mean": 3.478, "standard_error": 0.014}, "atoms_per_nm3": {"mean": 73.066, "standard_error": 0.271}, "mean_coordination": {"mean": 4.982, "standard_error": 0.012}, "formation_energy_ev_per_atom": {"mean": -3.137, "standard_error": 0.014}, "r2scan_gap_ev": {"mean": 4.31, "standard_error": 0.145}, "hse06_gap_ev": {"mean": 5.3, "standard_error": 0.152}, "each_glass_density_g_per_cm3": [3.501, 3.483, 3.55, 3.523, 3.474, 3.539, 3.499, 3.478, 3.504, 3.355, 3.45, 3.543, 3.421, 3.416, 3.412, 3.495], "neighbours": {"Si": {"O": {"number": 3.674, "distance_angstrom": 1.637}, "N": {"number": 0.331, "distance_angstrom": 1.71}}, "Y": {"O": {"number": 6.339, "distance_angstrom": 2.372}, "N": {"number": 0.236, "distance_angstrom": 2.504}}}, "small_cells": {"asked": 6, "relaxed": 6, "with_hse06": 6, "whose_relaxation_ended_early": 0, "with_crystalline_order": 0}, "run_times": ["a learned potential's quench at 7 K/ps in LAMMPS, 4 melts to a run, 4 runs (401 atoms): 4,092 to 4,122 s each on 4 vCPUs (AMD EPYC).", "a learned potential's quench of 6 small cells in LAMMPS (80 atoms): 240 s on 4 vCPUs (AMD EPYC).", "r²SCAN relaxation, 6 runs (78 to 80 atoms): 22 to 89 s each on 16 vCPUs (AMD EPYC, Intel Xeon).", "r²SCAN single point, 6 runs (78 to 80 atoms): 8 to 14 s each on 16 vCPUs (AMD EPYC).", "HSE06 single point, 6 runs (78 to 80 atoms): 36 to 110 s each on 16 vCPUs (AMD EPYC, Intel Xeon)."]}